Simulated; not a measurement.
{"formula": "GdZn12", "space_group": "I4/mmm", "property": "plasma frequency and Fermi velocity", "method": {"name": "r²SCAN", "program": "The DFT code and BoltzTraP2 26.3.1", "known_error": "In our tests on 28 metals, its plasma frequencies missed the measured ones by 13% in the median and were mostly too high, most of all in the magnets Fe and FeSn, at 1.7 and 2.6 times the measured."}, "notes": ["BoltzTraP2 interpolated the bands from 2376 irreducible k-points. The sums over the Fermi surface are at 300 K, without spin–orbit coupling. The plasma frequency is Drude's, unscreened. All electrons are taken to have one mean free path λ, which isn't calculated. Correlations that make electrons heavier are left out.", "These are the figures of the magnetic order that is given, and can change much with that order.", "The remaining notes are on the crystal's structure and ground state.", "r²SCAN can choose the wrong magnetic order in a metal."], "structure": {"cell": {"a": 8.777, "c": 5.121}, "sites": [["Gd", "2a", 0, 0, 0], ["Zn", "8f", 0.25, 0.25, 0.25], ["Zn", "8i", 0.355, 0, 0], ["Zn", "8j", 0.2809, 0.5, 0]], "relaxed_in": "r²SCAN", "starting_structure": "a calculated one from the Open Quantum Materials Database"}, "values": {"plasma_frequency_eV": 5.09, "rms_fermi_velocity_1e5_m_per_s": 9.2, "resistivity_times_mean_free_path_1e-16_ohm_m2": 18.7, "lowest_plasma_frequency_eV": 4.31, "highest_plasma_frequency_eV": 6.37, "resistivity_times_mean_free_path_along_best_axis_1e-16_ohm_m2": 12.8, "resistivity_times_mean_free_path_along_worst_axis_1e-16_ohm_m2": 24.2}, "ground_state": {"method": "r²SCAN", "program": "dft", "energy_above_hull_meV_per_atom": 6, "magnetic_order": "antiferromagnetic"}, "notes_on_the_results": {"notes": ["The plasma frequency is 4.31 eV in the ab plane and 6.37 along c, with a root mean square of 5.09. On their own k-mesh, these sums have 0.18 states per eV and atom at the Fermi level.", "The resistivity times λ is 24.2 × 10⁻¹⁶ Ω m² in the ab plane and 12.8 along c, with a harmonic mean of 18.7."]}, "run_times": {"this_property": ["r²SCAN single point with band energies, 15 runs (26 atoms, 250 k-points, spin-polarised): from 40 s (bands at 30 k-points) to 3.8 min (bands at 320 k-points) on 16 vCPUs (AMD EPYC), summing to 36 min.", "BoltzTraP2, band interpolation and Boltzmann transport, 6 runs (26 atoms): from 7 s (16 bands, 30 irreducible k-points) to 80 s (16 bands, 2,376 irreducible k-points) on 4 vCPUs (AMD EPYC), summing to 2.5 min.", "Together these used 9.9 vCPU-hours."]}}